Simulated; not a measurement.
{"formula": "Ba2SrPbSe4", "space_group": "P2/m", "property": "band gap", "method": {"name": "HSE06, without phonons or spin–orbit coupling, but for the values that name the coupling", "program": "dft", "known_error": "In our tests on 56 compounds of Tl, Pb or Bi, HSE06 without spin–orbit coupling missed the measured gap by 0.5 eV on average, and was usually too wide."}, "notes": ["The change that spin–orbit coupling makes to the gap is from HSE06 made self-consistent with it.", "In our tests on 16 gaps under 4 eV, HSE06 with the coupling was 0.2 eV narrower than measured on average, and it can be 1 eV narrower in an ionic crystal.", "Coordinates of k are in the reciprocal axes of the conventional cell."], "structure": {"cell": {"a": 7.825, "b": 4.528, "c": 7.853, "beta": 109.47}, "sites": [["Ba", "1a", 0, 0, 0], ["Ba", "1f", 0, 0.5, 0.5], ["Sr", "1e", 0.5, 0.5, 0], ["Pb", "1g", 0.5, 0, 0.5], ["Se", "2m", 0.264, 0, 0.7549], ["Se", "2n", 0.2637, 0.5, 0.2542]], "relaxed_in": "r²SCAN+rVV10", "starting_structure": "a calculated one from the Alexandria database"}, "values": {"band_gap_eV": 2.83, "gap_type": "indirect", "valence_top_at": "zone-boundary point k = (0, 0, 0.5)", "conduction_bottom_at": "Γ", "least_direct_gap_eV": 2.95, "least_direct_gap_at": "zone-boundary point k = (0.5, 0, 0)", "band_gap_with_spin_orbit_eV": 2.49, "least_direct_gap_with_spin_orbit_eV": 2.54}, "ground_state": {"method": "r²SCAN+rVV10", "program": "dft", "energy_above_hull_meV_per_atom": 18, "band_gap_eV": 2.42, "band_gap_with_spin_orbit_eV": 2.19, "magnetic_order": "none"}, "run_times": {"this_property": ["HSE06 single point with band energies, 2 runs (8 atoms): 16 s (18 k-points, bands at 2 k-points) and 31 s (45 k-points, bands at 10 k-points) on 16 vCPUs (Intel Xeon).", "HSE06+SOC single point with band energies (8 atoms, 18 k-points, bands at 2 k-points): 2.3 min on 16 vCPUs (Intel Xeon).", "Together these used 49 vCPU-minutes."]}}